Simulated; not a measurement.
{"formula": "Y6MoO12", "space_group": "R-3", "property": "barrier to an ion's migration", "of": {"ion": "O", "charge": -2, "mechanism": "vacancy", "path": "the easiest that leads in all three directions"}, "method": {"name": "r²SCAN in a supercell, on paths from nudged elastic bands in the learned potential PET-MAD", "program": "The DFT code, with UPET 0.3.1 and ASE 3.30 for the paths", "known_error": "For doubly charged ions in crystals without moments we have compared only four barriers with measurements, which plain r²SCAN missed by 0.1 to 0.3 eV, three of them too low."}, "notes": ["The barrier is the least energy, above the lowest form of one isolated vacancy, at which the hops that were found join into one network in three directions. The energy to make the vacancy, its binding to other defects, and zero-point motion are left out.", "The supercell has 57 atoms and repeats every 9.3 Å, with the crystal's lattice held. The vacancy is made by removing O²⁻, against a uniform background charge, so no polaron goes with it.", "The potential's own values and the size corrections come from structures that the learned potential PET-MAD relaxed and DFT didn't. The potential was trained on r²SCAN, and has no notion of charge.", "Each energy has its own size correction, for the strain between the defect and its periodic copies, which the potential finds in a cell of 171 atoms. By a sum over point charges, the charge's interaction with its copies makes the barrier too high by about 0.7 eV divided by the static permittivity, which wasn't calculated.", "An element's sites are numbered in the order in which the structure lists them.", "Fixed settings of the search for hops, unless a run says otherwise: BFGS relaxes the defect's forms to 0.015 eV/Å or for 150 steps, whichever comes first. A band starts with 5 to 9 images between its ends, and has springs of 1 eV/Å² and the improved tangent. FIRE moves it to 0.3 eV/Å or for 25 steps, and then, with its top image climbing and looser limits for the others, to 0.04 eV/Å or for 80 steps. A band that passes a resting place is split there. A top image that hasn't settled is then moved on its own, by BFGS. A hop is given up if its ends relax to other places, if over 0.12 eV/Å is left on its top image, or if an atom jumps over 2.2 Å between images. In a larger cell BFGS relaxes each form and saddle to 0.01 eV/Å or for 110 steps, with a saddle kept from moving along its band. Any band still running 120 minutes into the search is stopped, and so is any relaxation at 180 minutes.", "Fixed settings of DFT's correction of a hop: it takes up to 10 quasi-Newton steps, which start from the potential's force constants and move no atom over 0.2 Å. They end once the next is predicted to change the energy by under 0.02 eV, or 0.06 after the last that is allowed, and that change is added. A saddle whose first forces reach 0.15 eV/Å (rms) is also tested by a step off it, if any step is left.", "The remaining notes are on the crystal's structure and ground state.", "The gap in r²SCAN is typically 20 to 30% too narrow, by our tests."], "caution": "Some of these results are doubtful; see the notes after them.", "values": {"barrier_in_all_three_directions_eV": 0.76, "hops_calculated_in_DFT": [{"between": "O2 and O2", "length_Å": 2.93, "saddle_above_the_lowest_form_eV": 0.76}], "energy_above_the_lowest_form_eV": {"O2": 0.0, "O1": 0.3}, "neighbours_of_the_moving_ion": {"at_the_limiting_saddle": "2 Y at 2.15 Å and 6 O at 2.86 to 3.15 Å", "nearest_other_atom_there": "Y at 2.88 Å", "nearest_Y_there_had_they_not_moved": "2.06 Å", "nearest_Y_when_it_is_on_its_lattice_site": "3 at 2.38 to 2.67 Å"}, "size_correction_in_the_barrier_eV": -0.07, "by_the_learned_potential_alone": {"barrier_in_all_three_directions_eV": 0.88, "energies_along_the_limiting_hop_without_size_correction_eV": [0.0, 0.27, 0.66, 0.95, 0.68, 0.29, 0.01], "limiting_hop_bows_by_Å": 0.2}}, "structure": {"cell": {"a": 9.75, "c": 9.326}, "sites": [["Y", "18f", 0.0424, 0.2551, 0.6439], ["Mo", "3a", 0, 0, 0], ["O", "18f", 0.032, 0.2235, 0.4003], ["O", "18f", 0.0382, 0.1828, 0.888]], "relaxed_in": "r²SCAN", "starting_structure": "a calculated one from the Materials Cloud three-dimensional crystals database, as copied in the data set Massive Atomic Diversity"}, "ground_state": {"method": "r²SCAN", "program": "dft", "energy_above_hull_meV_per_atom": 0, "magnetic_order": "none"}, "notes_on_the_results": {"notes": ["The barrier in all three directions came out 0.07 eV below that of the easiest path, which can't be so. The two calculations differ in their size corrections or in the hops that they took to DFT, and both are that unsure.", "As the potential relaxes it, without DFT, the vacancy is lowest at O2. It is 0.15 eV higher at O1.", "The path also needs 1 other kind of hop, with a lower saddle, which this calculation left to the potential.", "On the potential's vacancy and saddle, r²SCAN found forces of 0.51 eV/Å (rms). Relaxing them in r²SCAN moved atoms by up to 0.09 Å. That took 2 steps for the vacancy and 3 steps for the saddle.", "The easiest path takes 0.83 eV without a size correction, by a calculation that rests partly on structures which only the potential relaxed.", "In the supercell the potential has 0.95 eV for the saddle that limits its own easiest path, and on the same structures, with no atom moved, a second potential, PET-OMat, has 0.99 eV.", "The search follows a limited number of forms and hops, and can miss a lower path. Of 14 candidate hops, 8 were followed to a saddle."]}, "run_times": {"this_property": ["The learned potential PET-MAD, relaxations and nudged elastic bands for a vacancy's hops (56 atoms, at least 8 paths, minima and saddles relaxed again with 170 atoms): 35 min on 16 vCPUs (AMD EPYC).", "The learned potential PET-MAD, finite-difference Hessian to precondition DFT's steps, 3 runs (56 atoms): 40 to 41 s each on 4 vCPUs (AMD EPYC), summing to 2.0 min.", "r²SCAN single point, 11 runs (56 atoms, 1 k-point, charged cell): 18 to 31 s each on 4 vCPUs (AMD EPYC), summing to 4.5 min.", "Together these used 9.7 vCPU-hours."]}}